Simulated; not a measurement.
{"formula": "Sr2GaSbO6", "space_group": "P2_1/c", "property": "Bader charges", "method": {"name": "r²SCAN, with Bader's analysis of the density", "program": "our DFT code", "known_error": "In our tests on over 100 crystals, our DFT code's and VASP's mean charges of an element differed by 0.01 e in the median, and by about 0.3 e at most, in perchlorates, where our DFT code's match a calculation with all the electrons."}, "notes": ["A Bader charge is not an oxidation state: in a salt it's usually smaller, and in an alloy it also counts how the atoms share the space.", "Our own script averages the atoms' charges, and gives any maximum of the density on a bond between two like atoms of a non-metal or metalloid to those atoms.", "The values leave out spin–orbit coupling.", "The remaining notes are on the crystal's structure and ground state.", "The gap in r²SCAN is typically 20 to 30% too narrow, by our tests."], "structure": {"cell": {"a": 5.594, "b": 5.562, "c": 9.635, "beta": 125.5}, "sites": [["Sr", "4e", 0.2478, 0.0054, 0.7497], ["Ga", "2a", 0, 0, 0], ["Sb", "2d", 0.5, 0, 0.5], ["O", "4e", 0.2175, 0.241, 0.4755], ["O", "4e", 0.235, 0.7415, 0.4755], ["O", "4e", 0.2971, 0.0016, 0.2501]], "relaxed_in": "r²SCAN", "starting_structure": "a calculated one from the Alexandria database"}, "values": {"mean_charges_e": {"Sr": 1.63, "Ga": 2.06, "Sb": 3.08, "O": -1.4}, "mean_basin_volumes_Å3": {"Sr": 15.5, "Ga": 6.8, "Sb": 8.5, "O": 12.6}}, "ground_state": {"method": "r²SCAN", "program": "our DFT code", "energy_above_hull_meV_per_atom": 0, "magnetic_order": "none"}, "run_times": {"this_property": ["Our DFT code, r²SCAN single point with Bader charges (20 atoms, 150 k-points): 11 s on 16 vCPUs (AMD EPYC)."]}}